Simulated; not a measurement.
{"formula": "Cr2Al3", "space_group": "P4_132", "property": "altermagnetism and spin splitting", "method": {"name": "r²SCAN", "program": "dft", "known_error": "Its classing of a given order agreed with a second analysis for all 137 antiferromagnets in our tests, and r²SCAN overstated the largest splitting by 40% in the one metal that we set against photoemission (Yang et al., arXiv:2405.12575)."}, "notes": ["The remaining notes are on the crystal's structure and ground state.", "r²SCAN puts the magnetic metals Cr, Fe and Co too low in energy beside many of their compounds, so one that has been made can seem unstable, most of all where that element is among its competing phases.", "r²SCAN can give a metal moments that are too large, or that the real one lacks, and can choose the wrong order."], "values": {"is_altermagnet": true, "largest_spin_moment_within_a_sphere_μB": 2.45, "wave_type": "i", "mean_splitting_in_the_top_1_eV_of_filled_states_eV": 0.027, "mean_splitting_in_the_bottom_1_eV_of_empty_states_eV": 0.033, "largest_splitting_in_those_filled_states_eV": 0.258, "largest_spin_polarisation_of_a_current_percent": 0, "is_clearly_below_other_sorts_of_order": null, "best_other_order_less_best_altermagnet_meV_per_magnetic_atom": 106}, "structure": {"cell": {"a": 6.62}, "sites": [["Cr", "8c", 0.0689, 0.0689, 0.0689], ["Al", "12d", 0.125, 0.2046, 0.4546]], "relaxed_in": "r²SCAN", "starting_structure": "a guess, made by putting other elements into another crystal's structure, and relaxing or resizing it with learned potentials"}, "ground_state": {"method": "r²SCAN", "program": "dft", "energy_above_hull_meV_per_atom": 91, "magnetic_order": "antiferromagnetic"}, "notes_on_the_results": {"notes": ["In the calculated order, spins are opposed in all of the Cr–Cr pairs at 2.46 Å. The real crystal's pattern can be another.", "It is an altermagnet, of i-wave type. No translation or inversion takes one spin's atoms to the other's, but a fourfold screw rotation does. So the two spins' bands are split, with a sign that changes across six surfaces through Γ. Of the orders that were searched, the best that isn't an altermagnet lies 260 meV per Cr higher. That compares the best order of each sort on the structure and k-points of the search's rougher runs, and so leaves out what each gains by relaxing. An order that alternates from cell to cell is no altermagnet. For each of the 3 distinct ways to double the cell, the one that is most like this order was also run, with no atom moved from this order's own relaxed structure. The lowest of those, which alternates across the (110) planes, lies 106 meV per Cr higher. The energy that is given for the best other order counts the lowest of the doubled cells too.", "The splittings leave out spin–orbit coupling, and are between each band and the same band of the other spin at its k-point. A mean splitting is over a mesh of 251 k-points that is skewed to keep off the planes where symmetry allows no splitting. The largest splitting found in the top 1 eV of the filled states is 0.26 eV, between −0.42 and −0.17 eV from the Fermi level, at a point near k = (0.47, 0.29, 0.01). Bands are paired in order of energy, which understates a splitting where they cross. By its symmetry, a current is unpolarised in every direction. Here k is in the reciprocal axes of the conventional cell."]}, "run_times": {"this_property": ["r²SCAN single point with band energies (20 atoms, 500 k-points, bands at 125 k-points, spin-polarised): 65 s on 16 vCPUs (AMD EPYC).", "r²SCAN single point (20 atoms, 128 k-points, spin-polarised): 29 s on 4 vCPUs (AMD EPYC).", "r²SCAN single point, 3 runs (40 atoms, spin-polarised): from 14 s (4×4×4 k-mesh) to 29 s (64 k-points) on 16 vCPUs (AMD EPYC), summing to 69 s.", "Together these used 38 vCPU-minutes."]}}